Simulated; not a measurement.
{"formula": "C13H13NO5", "space_group": "Pc", "property": "effective masses", "method": {"name": "r²SCAN+rVV10 without spin–orbit coupling or phonons, as the bare bands' conductivity masses, averaged over each edge's carriers at 300 K", "program": "The DFT code and BoltzTraP2 26.3.1"}, "notes": ["A carrier's mass is the harmonic mean over directions.", "The distance to the next band is the least at one k-point, among the states within 0.1 eV of the edge.", "A density-of-states mass gives the effective density of states at 300 K, and can lie under the conductivity mass where a band isn't parabolic.", "Coordinates of k are in the reciprocal axes of the conventional cell.", "The remaining notes are on the crystal's structure and ground state.", "In a crystal of molecules, the gap in r²SCAN+rVV10 was typically 35 to 45% narrower than by G₀W₀ in our tests."], "caution": "The crystal's structure or ground state is in some doubt; see the notes after the results.", "structure": {"cell": {"a": 10.036, "b": 7.665, "c": 7.868, "beta": 104.34}, "sites": [["C", "2a", 0, 0.0514, 0], ["C", "2a", 0.0387, 0.1237, 0.4817], ["C", "2a", 0.0584, 0.3527, 0.0849], ["C", "2a", 0.1022, 0.1801, 0.0671], ["C", "2a", 0.1753, 0.1682, 0.5296], ["C", "2a", 0.2413, 0.1296, 0.1166], ["C", "2a", 0.2763, 0.0413, 0.598], ["C", "2a", 0.5934, 0.2204, 0.0246], ["C", "2a", 0.6183, 0.2994, 0.7221], ["C", "2a", 0.6448, 0.251, 0.2186], ["C", "2a", 0.6796, 0.3184, 0.9214], ["C", "2a", 0.8622, 0.1027, 0.9546], ["C", "2a", 0.9222, 0.3931, 1.0373], ["H", "2a", 0.1336, 0.4508, 0.1426], ["H", "2a", 0.2068, 0.3009, 0.5124], ["H", "2a", 0.3182, 0.2269, 0.1711], ["H", "2a", 0.3833, 0.0805, 0.6361], ["H", "2a", 0.3897, 0.4564, 0.7862], ["H", "2a", 0.3924, 0.4446, 0.4557], ["H", "2a", 0.487, 0.2662, 0.9827], ["H", "2a", 0.5904, 0.0801, 1], ["H", "2a", 0.6125, 0.199, 0.4446], ["H", "2a", 0.6776, 0.4567, 0.9517], ["H", "2a", 0.7802, 0.0109, 0.9051], ["H", "2a", 0.8812, 0.5215, 1.0488], ["H", "2a", 0.9595, 0.2187, 0.4274], ["O", "2a", 0.33, 0.5058, 0.3599], ["O", "2a", 0.5061, 0.3753, 0.6641], ["O", "2a", 0.5695, 0.1744, 0.3122], ["O", "2a", 0.683, 0.2101, 0.635], ["O", "2a", 0.7478, 0.3363, 0.2828], ["N", "2a", 0.8259, 0.2672, 0.9725]], "relaxed_in": "r²SCAN+rVV10", "starting_structure": "a measured one from the Crystallography Open Database"}, "values": {"electron_mass_mₑ": 8.6, "electron_masses_by_direction_mₑ": {"at 2° from c": 5.0, "along b": 8.2, "at 2° from the normal to the bc plane": 33}, "electron_density_of_states_mass_mₑ": 5.7, "effective_density_of_conduction_states_at_300_K_per_cm3": 3.4e+20, "conduction_bottom_at": "Γ", "distance_to_the_next_conduction_band_eV": 0.0, "hole_mass_mₑ": 9.5, "hole_masses_by_direction_mₑ": {"at 2° from c": 4.2, "along b": 22, "at 2° from the normal to the bc plane": 33}, "hole_density_of_states_mass_mₑ": 8.3, "effective_density_of_valence_states_at_300_K_per_cm3": 6e+20, "valence_top_at": "zone-boundary point k = (0, 0.5, 0)", "distance_to_the_next_valence_band_eV": 0.0}, "ground_state": {"method": "r²SCAN+rVV10", "program": "dft", "energy_above_hull_meV_per_atom": 173, "magnetic_order": "none"}, "notes_on_the_results": {"notes": ["The remaining notes are on the crystal's structure and ground state.", "The crystal's relaxation moved far from the starting structure.", "Its volume ends 6% smaller than in the measured structure from which it began. The calculation leaves out thermal and zero-point expansion."], "on_the_method": {"known_error": "We have no test on crystals of molecules or on bands as narrow as its electrons' and holes', whose masses depend strongly on the functional, and whose real carriers often hop as small polarons."}}, "run_times": {"this_property": ["r²SCAN+rVV10 single point with band energies, 5 runs (64 atoms, 18 k-points): from 12 s (bands at 32 k-points) to 3.0 min (bands at 320 k-points) on 16 vCPUs, summing to 7.3 min.", "BoltzTraP2, band interpolation and Boltzmann transport (64 atoms, 6 bands, 206 irreducible k-points): 3 s on 4 vCPUs (AMD EPYC).", "Together these used 2.0 vCPU-hours."]}}